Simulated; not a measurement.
{"formula": "Ba2RuNbO6", "space_group": "Fm-3m", "property": "relaxed structure and formation energy", "method": {"name": "r²SCAN", "program": "dft", "known_error": "On oxides and halides in our tests, it missed measured formation enthalpies by 0.07 eV per atom and volumes by 1% on average. Its competing phases and elements may have used any of our builds. Put on one zero, their energies agreed within 0.13 meV per atom in nine of ten, but about one magnetic run in fifty ended in another state."}, "notes": ["A learned potential took the relaxation's first steps, and DFT finished it. No distortion of lower symmetry was looked for, except any that an order of spins or orbitals brings, so the crystal may be unstable against one.", "The hull is built from a list of measured and predicted phases of these elements, in the same method. Most of those were relaxed by a learned potential and then loosely by DFT, which in a few left the potential's cell as it was.", "In our tests the cohesive energies of 22 transition metals missed by 0.4 eV per atom on average, and a compound carries its elements' errors in proportion.", "The states at the Fermi level are averaged over about 0.1 eV.", "The formation energy is relative to bcc Ba, hcp Ru, bcc Nb and O₂ molecules.", "Our list of phases has no other structure of this formula, so none was compared.", "Without a U, r²SCAN can turn an insulating oxide or halide with moments into a metal.", "The calculation leaves out spin–orbit coupling, which is strong on Ru, and can change or remove the moments, and with them the order and any gap.", "r²SCAN can give a metal moments that are too large, or that the real one lacks, and can choose the wrong order."], "caution": "Some of these results are doubtful; see the notes after them.", "values": {"formation_energy_eV_per_atom": -2.69, "energy_above_hull_meV_per_atom": 11, "cohesive_energy_eV_per_atom": 6.08, "band_gap_eV": 0.0, "states_at_fermi_level_per_eV_per_atom": 0.35, "unenhanced_sommerfeld_coefficient_mJ_per_K2_per_mol_of_atoms": 0.83, "density_g_per_cm3": 7.05, "volume_Å3_per_atom": 13.3, "magnetic_order": "ferromagnetic", "kind_of_order_is_decided_in_this_method": true, "net_moment_μB_per_formula_unit": 1.0, "dimensions_of_bonding": 3, "is_polar": false, "nearest_neighbours_Å": {"Nb–O": 2.0, "Ru–O": 2.05, "Ba–O": 2.86}, "neighbours": {"Ba": "12 O at 2.86 Å [BaO₁₂ cuboctahedron]", "Ru": "6 O at 2.05 Å [RuO₆ octahedron]", "Nb": "6 O at 2.00 Å [NbO₆ octahedron]", "O": "1 Nb at 2.00 Å, 1 Ru at 2.05 Å (Nb–O–Ru 180°) and 4 Ba at 2.86 Å"}, "shortest_distances_of_other_pairs_Å": {"Ba–Ru": 3.51, "Ba–Nb": 3.51}, "lowest_mixture_of_other_formulas": [{"formula": "Ba4Ru3NbO12", "space_group": "R-3m", "share_of_atoms": 0.545, "formation_energy_eV_per_atom": -2.385, "structure_is_from": "OQMD"}, {"formula": "Ba5Nb4O15", "space_group": "P-3m1", "share_of_atoms": 0.436, "formation_energy_eV_per_atom": -3.21, "structure_is_from": "the Materials Project"}, {"formula": "Ru", "share_of_atoms": 0.018}], "energy_above_that_mixture_meV_per_atom": 11}, "structure": {"cell": {"a": 8.103}, "sites": [["Ba", "8c", 0.25, 0.25, 0.25], ["Ru", "4a", 0, 0, 0], ["Nb", "4b", 0.5, 0.5, 0.5], ["O", "24e", 0.2532, 0, 0]], "relaxed_in": "r²SCAN", "before_relaxation": {"source": "a calculated one from the Alexandria database", "space_group": "Fm-3m", "cell": {"a": 8.205}, "sites": [["Ba", "8c", 0.25, 0.25, 0.25], ["Ru", "4a", 0, 0, 0], ["Nb", "4b", 0.5, 0.5, 0.5], ["O", "24e", 0.2523, 0, 0]]}}, "notes_on_the_results": {"notes": ["Through its 12 O, Ba shares faces with 6 Ba, 4 Ru and 4 Nb, and corners with 12 Ba. Through its 6 O, Ru shares faces with 8 Ba, and corners with 6 Nb. Through its 6 O, Nb shares faces with 8 Ba, and corners with 6 Ru.", "The Ru ions lie on a symmetry axis and, by a rough count from the net moment, may have their d level partly filled. Uniform strains that split it led to no clearly lower state, but no run started from a Jahn–Teller distortion that alternates from ion to ion. So r²SCAN could have missed a gap that needs such a distortion, or an order of the orbitals or charges."]}, "run_times": {"relaxation_and_ground_state": ["The learned potential PET-MAD, first guess at the structure, which DFT may not use (10 atoms): 13 s on 4 vCPUs (AMD EPYC).", "r²SCAN single point, 19 runs: from 6 s (10 atoms, 6×6×6 k-mesh, light settings) to 29 s (20 atoms, 108 k-points, spin-polarised, light settings) on 4 vCPUs, summing to 3.9 min.", "r²SCAN single point, 4 runs (spin-polarised): from 20 s (40 atoms, 64 k-points, light settings) to 43 s (40 atoms, 256 k-points) on 16 vCPUs (AMD EPYC), summing to 1.9 min.", "r²SCAN relaxation, 7 runs (spin-polarised): from 6 s (10 atoms, 7×7×7 k-mesh, 4 steps) to 66 s (40 atoms, 100 k-points, 5 steps) on 16 vCPUs (AMD EPYC), summing to 2.7 min.", "r²SCAN single point with band energies (10 atoms, 1,024 k-points, bands at 72 k-points, spin-polarised): 10 s on 16 vCPUs (AMD EPYC).", "r²SCAN single point with band energies (10 atoms, 1,024 k-points, bands at 5 k-points, spin-polarised): 19 s on 4 vCPUs (AMD EPYC).", "Together these used 94 vCPU-minutes."]}}